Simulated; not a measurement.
{"formula": "Cs2KAuF6", "space_group": "Fm-3m", "property": "effective masses", "method": {"name": "r²SCAN without spin–orbit coupling or phonons, as the bare bands' conductivity masses, averaged over each edge's carriers at 300 K", "program": "The DFT code and BoltzTraP2 26.3.1"}, "notes": ["The distance to the next band is the least at one k-point, among the states within 0.1 eV of the edge.", "The masses are averaged over magnetic domains.", "Spin–orbit coupling on its heavy atoms can change the masses markedly.", "The moments are held in their order, which a real crystal may have lost at 300 K. Another order, even of nearly the same energy, can halve or double a heavy mass.", "Values are capped at 50 mₑ. A heavier mass is only rough, and the interpolation's noise can make it far too light.", "The remaining notes are on the crystal's structure and ground state.", "r²SCAN can choose the wrong magnetic order, or give one to a crystal that really has none."], "caution": "Some of these results are doubtful; see the notes after them.", "structure": {"cell": {"a": 9.276}, "sites": [["Cs", "8c", 0.25, 0.25, 0.25], ["K", "4a", 0, 0, 0], ["Au", "4b", 0.5, 0.5, 0.5], ["F", "24e", 0.2717, 0, 0]], "relaxed_in": "r²SCAN", "starting_structure": "a calculated one from the Materials Project"}, "values": {"electron_mass_mₑ": "over 50", "electron_density_of_states_mass_mₑ": 24, "effective_density_of_conduction_states_at_300_K_per_cm3": 2.9e+21, "distance_to_the_next_conduction_band_of_its_spin_eV": 0.0, "hole_mass_mₑ": "over 50", "hole_density_of_states_mass_mₑ": 35, "effective_density_of_valence_states_at_300_K_per_cm3": 5.2e+21, "distance_to_the_next_valence_band_of_its_spin_eV": 0.0}, "ground_state": {"method": "r²SCAN", "program": "dft", "energy_above_hull_meV_per_atom": 25, "magnetic_order": "antiferromagnetic"}, "notes_on_the_results": {"notes": ["Electrons: 63 mₑ in all directions. Their density-of-states mass, with all bands and valleys, is 23.8 mₑ. At the edge's own wavevector, the next band of its spin lies 0.06 eV higher. Among the states within 0.1 eV of the edge, that vertical distance falls to zero.", "Holes: 110 mₑ in all directions. Their density-of-states mass, with all bands and valleys, is 35.1 mₑ. At the edge's own wavevector, the next band of its spin lies 0.05 eV lower. Among the states within 0.1 eV of the edge, that vertical distance falls to zero.", "The gap of these bands, 1.64 eV, is well under HSE06's, 3.09, so their edges may be other states than the real ones, or have other shapes.", "The magnetic cell is twice as large as the crystal's primitive cell. That folds the bands, so the next band can be the same one, brought from another wavevector.", "The remaining notes are on the crystal's structure and ground state.", "Without a U, the gap in r²SCAN of a compound with moments on an open d shell can be several times too narrow."], "on_the_method": {"known_error": "We have no test on magnets or on bands as narrow as its electrons' and holes', whose masses depend strongly on the functional, and whose real carriers often hop as small polarons."}}, "run_times": {"this_property": ["r²SCAN single point with band energies, 5 runs (20 atoms, 108 k-points, spin-polarised): from 10 s (bands at 1 k-point) to 56 s (bands at 320 k-points) on 16 vCPUs, summing to 2.6 min.", "BoltzTraP2, band interpolation and Boltzmann transport (20 atoms, 8 bands, 28 irreducible k-points): 3 s on 4 vCPUs (AMD EPYC).", "Together these used 41 vCPU-minutes."]}}